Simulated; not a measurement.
{"title": "Sc in place of Al, by its depth in AlN(10-10)", "sort": "surface segregation", "process": "epitaxy on AlN from the vapour, or its doping, pretreatment or contamination", "equation": "Sc (deep) + Al (shallow) → Sc (shallow) + Al (deep)", "surface": "AlN(10-10): the unreconstructed m-plane. It is clean.", "series": [{"series": "surface segregation, as the dopant changes (its sublattice: cation sites; crystal: AlN; face: (10-10); cover: none)", "what_changes": "the dopant", "here": "Sc"}, {"series": "surface segregation, as the crystal changes (dopant: Sc; its sublattice: cation sites; face: (10-10); cover: none)", "what_changes": "the crystal", "here": "AlN"}, {"series": "surface segregation, as the face changes (dopant: Sc; its sublattice: cation sites; crystal: AlN; cover: none)", "what_changes": "the face", "here": "(10-10)"}], "method": {"slab": "The slab has 10 atomic layers, and was built at the bulk's r²SCAN+rVV10 lattice constants. Its lowest two layers are held, as is the underside's ending of H. The top's reconstruction and cover were chosen, and weren't tested against others. The dopant was relaxed from the lattice's sites. No other form, such as an interstitial, was searched for. For this record DFT relaxed all but the 48 held atoms of the slab's 176 (Al₇₉ScN₈₀H₁₆), in a periodic cell of 12.42 by 9.95 Å at 90° (1.23 nm²) that is 25 Å high.", "dft": "Plane-wave PAW DFT in our DFT code, with a cutoff of 510 eV (around which the plane waves fade out), a 2×2 mesh of k-points shifted from Γ by 0.5 and 0.5 of a step, Gaussian smearing of 0.02 eV and a dipole correction. Structures were converged on r²SCAN+rVV10's own forces, to 0.03 eV/Å unless a doubt says otherwise, by our optimiser, in which a learned potential only chooses the next point. Each energy is then a single point with a search for lower electronic states, magnetic ones included. The values in HSE06-D3(BJ), rev-vdW-DF2, RPBE and ωB97M-V are such single points on r²SCAN+rVV10's structures, and not those methods' own minima or saddles. RPBE has no dispersion term, so can put a state that dispersion binds, as it does a large adsorbed molecule, far too high.", "search": "Each slab was relaxed by DFT from the built lattice, with no search for rebuilt forms, so a lower form may exist."}, "known_errors": ["This sort of step missed our check against measurements. Against 6 measured segregation enthalpies on Si(001) and Ge(001), r²SCAN+rVV10 was off by 0.29 eV on average (53% of their mean size), and too low in 4. On the same structures the error was 0.30 eV (53%) in HSE06-D3(BJ), 0.26 eV (47%) in rev-vdW-DF2, 0.28 eV (51%) in RPBE. Of 9 differences over 0.3 eV between those cases, r²SCAN+rVV10 had the right sign in 8, and was off by 0.39 eV (72%) on average. The references are all one laboratory's, from growth that may not have reached equilibrium, and no compound was checked.", "On our structures, mostly of non-metals, VASP's single points repeated 133 of r²SCAN+rVV10's barriers to 0.008 eV on average (1% of their mean size), and 159 reaction energies to 0.012 eV (1%). A finer k-mesh moved such values by under 0.01 eV on average (under 1%), and by 0.17 eV at most.", "Segregation energies can depend more on the k-mesh than that average, where the dopant gives a carrier. A dopant can also give its carrier to the surface's own states, and its energy then needn't have levelled off by the deep reference's layer.", "Energies are electronic ones, extrapolated to no smearing, with no zero-point, thermal or entropy terms and no spin–orbit coupling. They hold for this slab and coverage, and the slab's size wasn't varied for this case."], "values": [{"quantity": "segregation energy to the top atomic layer", "definition": "The neutral slab's energy with the Sc atom there, less that with it in the sixth atomic layer, so it's negative where the shallower site is favoured. There is one Sc atom to 123 Å² of the face, so neither state is the dilute bulk's.", "eV": {"r²SCAN+rVV10": -1.13, "HSE06-D3(BJ)": -1.03, "rev-vdW-DF2": -1.1, "RPBE": -1.16, "ωB97M-V": -1.09}, "agreement": "The slab's 4 methods with dispersion agree on the sign, and span 0.10 eV, or 9% of r²SCAN+rVV10's value. RPBE, without dispersion, has the same sign as r²SCAN+rVV10."}, {"quantity": "segregation energy to the second atomic layer", "definition": "As for the value before, at this site.", "eV": {"r²SCAN+rVV10": -0.14, "HSE06-D3(BJ)": -0.11, "rev-vdW-DF2": -0.13, "RPBE": -0.15, "ωB97M-V": -0.14}, "agreement": "The slab's 4 methods with dispersion agree on the sign, and span 0.03 eV, or 21% of r²SCAN+rVV10's value. RPBE, without dispersion, has the same sign as r²SCAN+rVV10."}, {"quantity": "segregation energy to the third atomic layer", "definition": "As for the value before, at this site.", "eV": {"r²SCAN+rVV10": -0.19, "HSE06-D3(BJ)": -0.13, "rev-vdW-DF2": -0.19, "RPBE": -0.18, "ωB97M-V": -0.16}, "agreement": "The slab's 4 methods with dispersion agree on the sign, and span 0.06 eV, or 32% of r²SCAN+rVV10's value. RPBE, without dispersion, has the same sign as r²SCAN+rVV10."}, {"quantity": "segregation energy to the fourth atomic layer", "definition": "As for the value before, at this site.", "eV": {"r²SCAN+rVV10": -0.01, "HSE06-D3(BJ)": -0.01, "rev-vdW-DF2": 0.0, "RPBE": -0.01, "ωB97M-V": -0.01}, "agreement": "The slab's 4 methods with dispersion span 0.01 eV."}], "states": {"about": "All of these are r²SCAN+rVV10's, unless a key names another method. An atom's number is its place in the cell, and a bonded neighbour is any atom within about 1.3 times the sum of the covalent radii, which at a saddle can be a mere contact. A slab's gap and edges are those of the whole thin slab at its k-points, surface states and underside included, so they aren't the material's own. Those points omit Γ, so they can overstate even the slab's gap, and serve only to compare states. The dipole is the whole cell's, and is positive where its positive end is on top.", "each": [{"state": "Sc in the top atomic layer", "formula": "Al₇₉ScN₈₀H₁₆", "forms_relaxed_by_dft": 1, "bonded_neighbours_Å": {"Sc2": "N6 1.93, N23 2.06, N22 2.06"}, "bader_charges_e": {"Sc2": 1.87}, "gap_eV": {"r²SCAN+rVV10": 3.27, "HSE06-D3(BJ)": 3.93}, "band_edges_from_the_vacuum_eV": {"r²SCAN+rVV10": {"highest_filled": -5.45, "lowest_empty": -2.18}, "HSE06-D3(BJ)": {"highest_filled": -5.89, "lowest_empty": -1.97}}, "dipole_e_Å": 1.26, "positions_Å": "Sc2 4.66 2.39 19.41; N6 4.66 4.30 19.13; N22 3.04 1.85 18.24; N23 6.27 1.85 18.24"}, {"state": "Sc in the second atomic layer", "formula": "Al₇₉ScN₈₀H₁₆", "forms_relaxed_by_dft": 1, "bonded_neighbours_Å": {"Sc18": "N13 1.99, N14 1.99, N22 2.10, N46 2.14"}, "bader_charges_e": {"Sc18": 1.88}, "gap_eV": {"r²SCAN+rVV10": 3.34, "HSE06-D3(BJ)": 4.09}, "band_edges_from_the_vacuum_eV": {"r²SCAN+rVV10": {"highest_filled": -5.78, "lowest_empty": -2.44}, "HSE06-D3(BJ)": {"highest_filled": -6.28, "lowest_empty": -2.19}}, "dipole_e_Å": 0.95, "positions_Å": "N13 1.42 -0.75 19.29; N14 4.79 -0.75 19.29; Sc18 3.10 -0.09 18.47; N22 3.10 2.00 18.31; N46 3.10 -0.63 16.40"}, {"state": "Sc in the third atomic layer", "formula": "Al₇₉ScN₈₀H₁₆", "forms_relaxed_by_dft": 1, "bonded_neighbours_Å": {"Sc34": "N54 2.03, N53 2.03, N38 2.07, N22 2.15"}, "bader_charges_e": {"Sc34": 1.88}, "gap_eV": {"r²SCAN+rVV10": 3.42, "HSE06-D3(BJ)": 4.15}, "band_edges_from_the_vacuum_eV": {"r²SCAN+rVV10": {"highest_filled": -5.77, "lowest_empty": -2.35}, "HSE06-D3(BJ)": {"highest_filled": -6.25, "lowest_empty": -2.09}}, "dipole_e_Å": 1.02, "positions_Å": "N22 3.10 1.81 18.60; Sc34 3.10 2.37 16.53; N38 3.10 4.44 16.47; N53 1.44 1.84 15.50; N54 4.77 1.84 15.50"}, {"state": "Sc in the fourth atomic layer", "formula": "Al₇₉ScN₈₀H₁₆", "forms_relaxed_by_dft": 1, "bonded_neighbours_Å": {"Sc50": "N46 2.03, N47 2.03, N78 2.05, N54 2.08"}, "bader_charges_e": {"Sc50": 1.88}, "gap_eV": {"r²SCAN+rVV10": 3.39, "HSE06-D3(BJ)": 4.13}, "band_edges_from_the_vacuum_eV": {"r²SCAN+rVV10": {"highest_filled": -5.78, "lowest_empty": -2.39}, "HSE06-D3(BJ)": {"highest_filled": -6.26, "lowest_empty": -2.13}}, "dipole_e_Å": 0.94, "positions_Å": "N46 2.96 -0.67 16.57; N47 6.35 -0.67 16.57; Sc50 4.66 -0.09 15.62; N54 4.66 1.99 15.58; N78 4.66 -0.65 13.65"}, {"state": "Sc in the sixth atomic layer", "formula": "Al₇₉ScN₈₀H₁₆", "forms_relaxed_by_dft": 1, "bonded_neighbours_Å": {"Sc82": "N110 2.03, N78 2.04, N77 2.04, N86 2.07"}, "bader_charges_e": {"Sc82": 1.88}, "gap_eV": {"r²SCAN+rVV10": 3.46, "HSE06-D3(BJ)": 4.2}, "band_edges_from_the_vacuum_eV": {"r²SCAN+rVV10": {"highest_filled": -5.83, "lowest_empty": -2.37}, "HSE06-D3(BJ)": {"highest_filled": -6.32, "lowest_empty": -2.11}}, "dipole_e_Å": 0.95, "positions_Å": "N77 1.41 -0.66 13.88; N78 4.80 -0.66 13.88; Sc82 3.10 -0.08 12.91; N86 3.10 1.99 12.89; N110 3.10 -0.65 10.96"}]}, "run_times": ["r²SCAN+rVV10 relaxation in our DFT code, with the learned potential PET-MAD choosing the steps, 5 runs (176 atoms): 75 to 160 s each on 16 vCPUs (AMD EPYC, Intel Xeon).", "r²SCAN+rVV10 single point in our DFT code, with a search for lower electronic states, 5 runs (176 atoms): 147 to 323 s each on 16 vCPUs (AMD EPYC, Intel Xeon, Intel Xeon 6975P-C).", "rev-vdW-DF2 single point in our DFT code, with a search for lower electronic states, 5 runs (176 atoms): 86 to 232 s each on 16 vCPUs (AMD EPYC, Intel Xeon).", "RPBE single point in our DFT code, with a search for lower electronic states, 5 runs (176 atoms): 78 to 113 s each on 16 vCPUs (Intel Xeon).", "HSE06-D3(BJ) single point in our DFT code, with a search for lower electronic states, 3 runs (176 atoms): 21 to 22 s each on one H100.", "ωB97M-V single point in our DFT code, with a search for lower electronic states, 3 runs (176 atoms): 53 to 71 s each on one H100.", "ωB97M-V single point in our DFT code, with a search for lower electronic states, 2 runs (176 atoms): 2,104 to 3,330 s each on 16 vCPUs (AMD EPYC, AMD EPYC 9755).", "HSE06-D3(BJ) single point in our DFT code, with a search for lower electronic states, 2 runs (176 atoms): 680 to 1,152 s each on 16 vCPUs (AMD EPYC, Intel Xeon)."]}